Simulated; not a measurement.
{"formula": "Ba2Cu2RhF12", "space_group": "P-1", "property": "altermagnetism and spin splitting", "method": {"name": "r²SCAN+U (U = 3 eV on Cu)", "program": "dft", "known_error": "Its classing of a given order agreed with a second analysis for all 137 antiferromagnets in our tests, so it is as sure as the calculated order and structure."}, "notes": ["These values belong to the calculated collinear order, which may well not be the real one, and another order would have others.", "The remaining notes are on the crystal's structure and ground state.", "r²SCAN+U can choose the wrong magnetic order, or give one to a crystal that really has none.", "Where Cu is beyond divalent, the gap and the moments can be false: r²SCAN with a U gave both to LaCuO₃, whose films are paramagnetic metals (Wang et al., arXiv:2504.07369, 2025)."], "caution": "The crystal's structure or ground state is in some doubt; see the notes after the results.", "structure": {"cell": {"a": 5.36, "b": 7.012, "c": 7.312, "alpha": 65.37, "beta": 70.04, "gamma": 72.52}, "sites": [["Ba", "2i", 0.2185, 0.2927, 0.2838], ["Cu", "2i", 0.4496, 0.714, 0.3343], ["Rh", "1a", 0, 0, 0], ["F", "2i", 0.0315, 0.7224, 1.0005], ["F", "2i", 0.0947, 0.8905, 0.2666], ["F", "2i", 0.232, 0.4551, 0.5607], ["F", "2i", 0.3347, 0.8441, 0.535], ["F", "2i", 0.3707, 1.0009, 0.8585], ["F", "2i", 0.474, 0.4071, 0.8662]], "relaxed_in": "r²SCAN+U (U = 3 eV on Cu)", "starting_structure": "a guess, made by putting other elements into another crystal's structure, and relaxing or resizing it with learned potentials"}, "values": {"is_altermagnet": false, "largest_spin_moment_within_a_sphere_μB": 0.81}, "ground_state": {"method": "r²SCAN+U", "program": "dft", "energy_above_hull_meV_per_atom": 6, "magnetic_order": "antiferromagnetic", "kind_of_order_is_decided_in_this_method": false}, "notes_on_the_results": {"notes": ["In the calculated order, spins are parallel out to 5.36 Å, and opposed in all of the Cu–Rh pairs at 5.54 Å and in all of the Cu–Cu pairs at 5.71 Å. The real crystal's pattern can be another.", "It isn't an altermagnet, since a translation takes one spin's atoms to the other's, which makes the two spins' bands the same at every k-point. None of the orders that were searched is one.", "The remaining notes are on the crystal's structure and ground state.", "The magnetic order is undecided, since the lowest states are too close to rank with confidence.", "The crystal has moments on Rh, which has no U, and in our tests on such compounds the gap in r²SCAN+U was typically a third of HSE06's.", "The ground state leaves out spin–orbit coupling, which is strong on Rh, and can change or remove the moments, and with them the order and any gap."]}}